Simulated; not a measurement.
{"formula": "Ge2SeS", "space_group": "P2_1/m", "property": "point defect", "of": {"defect": "interstitial Se"}, "method": {"name": "r²SCAN+rVV10 supercell at one k-point, searched from several starting structures in PBEsol, corrected for its size, and set against HSE06's band edges", "program": "VASP 6.6.1, with our DFT code for the band edges and the permittivity, and pydefect 0.10.1 for the correction", "known_error": "This sort of defect wasn't checked systematically, but donors' levels deeper than 0.1 eV were 0.4 eV from measured ones on average, and anion vacancies' 0.6 eV; formation energies were 0.5 eV off for Schottky and Frenkel pairs, nearly all in halides, and a like calculation of neutral oxygen vacancies was 0.8 eV off."}, "notes": ["Charges from +2 to −2 were calculated, in a supercell of 48 atoms whose images lie 9.7 Å apart. There, at one mean-value k-point, away from Γ, VASP relaxed 22 defect structures with PBEsol, and then, with r²SCAN+rVV10, the best at each charge that the defect held. A relaxation stops, often at its first step in the second functional, once it is predicted to gain under 4 meV more in the first or 8 meV in the second, and that gain is counted. One that runs out of steps may have up to 50 meV left. The size correction (after Kumagai and Oba) uses a static permittivity of 17 to 22 by axis.", "Only its likeliest places were calculated, so a lower one may have been missed. Only the nearest neighbours are listed, so longer bonds may be left out.", "The remaining notes are on the crystal's structure and ground state.", "The gap in r²SCAN+rVV10 is typically 20 to 30% too narrow, by our tests."], "caution": "Some of these results are doubtful; see the notes after them.", "values": {"stable_charges": null, "transition_levels": null, "formation_energy_with_fermi_level_at_valence_band_top_eV": null, "formation_energy_with_fermi_level_in_mid_gap_eV": null}, "structure": {"cell": {"a": 4.499, "b": 3.708, "c": 10.725, "beta": 90.54}, "sites": [["Ge", "2e", 0.1103, 0.25, 0.3669], ["Ge", "2e", 0.3631, 0.25, 0.8847], ["Se", "2e", 0.5082, 0.25, 0.6536], ["S", "2e", 0.9856, 0.25, 0.1462]], "relaxed_in": "r²SCAN+rVV10", "starting_structure": "an ordered model of a disordered alloy, made by putting other elements into a structure from the Materials Project or the Crystallography Open Database and relaxing it with the learned potential PET-OMat"}, "ground_state": {"method": "r²SCAN+rVV10", "program": "our DFT code", "energy_above_hull_meV_per_atom": 30, "magnetic_order": "none"}, "notes_on_the_results": {"notes": ["The band edges are HSE06's, by our DFT code, 1.5 eV apart. Aligned by the mean electrostatic potential, HSE06's valence-band top lies 0.16 eV below r²SCAN+rVV10's, and its conduction-band bottom 0.19 eV above r²SCAN+rVV10's, whose gap is 1.20 eV with the supercell's settings. Unless it is said below, a deep level stays put while those edges move, so its depth changes by that edge's shift.", "The defect's levels aren't settled, since at a charge of +2 and −2 the whole cell rearranged. Started from the same rearrangement, the perfect supercell gains nothing that matters in PBEsol, so the rearrangement is the defect's own, and reaches too far for this cell.", "The study goes on without counting those runs of the defect, so none of the numbers below is settled. That leaves no calculated state at a charge of −2, though one there may be stable. It may lie far lower, so any formation energy below may be far too high, and any charge beyond those that were calculated is a guess. The states that are counted give no level in the gap.", "At a charge of 0, it has 1 S at 2.18 Å and 1 Ge at 2.55 Å, and one S atom has moved 1.4 Å away from it.", "Formation energy, not settled: 1.97 eV with the Fermi level in mid-gap (1.97 eV at the valence-band top and 1.97 eV at the conduction-band bottom), under the conditions of growth that favour the defect most, with a chemical potential, counted from the element at 0 K, of −0.48 eV for Se, in equilibrium with solid GeS₂ from the Materials Project and solid GeSe from Alexandria. These energies put the crystal 30 meV per atom above its competing phases of other formulas, so it is taken as level with them, which narrows the chemical potentials' range or fixes them.", "At a charge of +2, 0 and −2 at least one starting structure didn't settle, or rearranged the whole cell, and is left out.", "These further numbers aren't settled. States at a charge of +2 and −2 aren't counted, since the whole cell rearranged. If they are counted, then by r²SCAN+rVV10's own states, at +2, +1, 0 and −2, (+2/0) lies 0.08 eV above the valence-band top, and (0/−2) lies 0.50 eV below the conduction-band bottom."]}, "run_times": {"this_property": ["Our DFT code, r²SCAN single point, 2 runs (8 atoms): 7 s (60 k-points) and 12 s (200 k-points) on 4 vCPUs (AMD EPYC).", "Our DFT code, r²SCAN single point with band energies, 3 runs (8 atoms): from 6 s (60 k-points, bands at 24 k-points) to 16 s (60 k-points, bands at 110 k-points) on 4 vCPUs (AMD EPYC), summing to 33 s.", "Our DFT code, HSE06 single point with band energies (8 atoms, 96 k-points, bands at 4 k-points): 1.8 min on 16 vCPUs (AMD EPYC).", "Our DFT code, r²SCAN DFPT Γ-point phonons, permittivity and Born charges with their ground state (8 atoms, 120 k-points, 360-point k-mesh for the density and further k-points of its own for the field's response): 2.0 min on 16 vCPUs (AMD EPYC).", "pydefect, finite-size charge corrections, 19 runs: 2 to 3 s each on 4 vCPUs, summing to 41 s.", "Its runs, timed or not, include those on the perfect crystal, and any on an element, but not those behind its hull of competing phases."]}}